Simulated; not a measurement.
{"defect": "a vacancy of O", "passivant": "2 F", "place": "1.7 Å into the amorphous Al₂O₃ from interface 1, monolayer WSe₂ under amorphous Al₂O₃", "stack": "amorphous Al₂O₃ on monolayer WSe₂", "series": ["the passivants of one O vacancy (at O147, a vacancy of O) in a stack of amorphous Al₂O₃ on monolayer WSe₂, by the passivant"], "model": "The clean cell has 220 atoms and is 13.2 × 11.4 Å in the plane. It repeats 6 Å of monolayer WSe₂ and 13 Å of amorphous Al₂O₃, with no vacuum. The periodic stack alternates unstrained monolayer WSe₂ with amorphous Al₂O₃, whose outermost O atoms are 11 Å apart, across van der Waals gaps. The oxide's faces have 2.7 H atoms per nm², in six hydroxyl groups and one water molecule that is bound to Al. The oxide was melted and quenched alone, between flat walls, on the learned potential NEP89, and then annealed on the learned potential PET-MAD, while a restraint kept the film from polarising along the normal. This one was chosen from 8 that r²SCAN+rVV10 relaxed, by their energies, gaps, built-in fields and odd coordinations. r²SCAN+rVV10 aged it by keeping whichever of 126 local disturbances lowered it, and relaxed its atoms and its period. It is one model of many possible local structures.", "method": "Plane-wave PAW DFT in our DFT code, with waves that fade out about a cutoff of 510 eV and end at 561, the one k-point (¼, ¼, ¼) and 0.01 eV of Gaussian smearing. The meta-GGA r²SCAN and the screened hybrid HSE06 each relaxed all the atoms, at a fixed lattice. In this stack r²SCAN has rVV10 and HSE06 has D3(BJ), and the others have no dispersion. In the model that corrects for periodic images, the sheet has its bulk crystal's permittivities over one layer's spacing, and a further 0.6 Å of vacuum, with smoothed edges, parts it from the insulator on each side. That width was fitted to the far atoms' potentials in 58 charged states of such stacks with glasses, and in five with h-BN. The learned potential PET-MAD, which knows no charge, relaxed 56 starts of the bare defect and 54 with the passivant, and proposed their forms. Rough neutral single points, and then the relaxed states' orbitals, suggested which charges could be stable with the Fermi level between about -1.6 and 3.1 eV on HSE06's scale below. No charge past ±4 was tried, nor past ±2 in a cell that differs from the clean one only by an O atom or an added H. r²SCAN relaxed the likeliest forms, and any that were built by rule, with the charge +2, +1 or 0 when bare and 0 with the passivant. In each charge that the bare defect or the passivated one held, it also relaxed any new form among the lowest two that another learned potential found from those forms and 32 or more distortions. For the bare and the passivated defect that search had two rounds, whose starts and forms are counted together, repeats included. The second had more and other distortions, and handed up to twice as many forms to r²SCAN. HSE06 relaxed the lowest of them, and further starts. Each charge's lowest state was then solved again with a free spin and a search for lower electronic states. A charge counts only if it stays at the defect, and its periodic images are removed by this study's own solution of Komsa and Pasquarello's model for layered dielectrics. The single points are only of the charges that HSE06 holds. So small a cell can't show a shallow level. A layer's band edges are calculated apart, in the same functional on a k-mesh, and lined up by the potential at its inner atoms. They are the bulk material's, and lack a thin layer's confinement, though a monolayer's are those of the lone sheet. A crystal's have r²SCAN's shift from spin–orbit coupling, which nothing else has, and a glass's lie in the tails of its bands. No energy has vibrations or temperature.", "known_errors": "Against 10 measured activation energies of H₂'s reaction with dangling bonds and of the H's loss, with zero-point terms, HSE06 was 0.35 eV off on average (16% of their size). That missed our marks, but beat predicting no change between like cases. The others' mean misses were: HISS 0.36 eV (17%), r²SCAN 0.39 eV (18%). At the Si and Ge of a channel, its barriers counted from H₂ in the gas were on average 0.33 eV too low (21%), and its energies to free an H atom 0.48 eV too high (18%). Some of the measured barriers count from H₂ dissolved in the oxide, which could move that first error by 0.1 eV (6%) either way. Those are all in Si, SiGe, SiC or SiO₂, and no other material's, passivant's or step's energy was checked. r²SCAN's anharmonic X–H stretches were on average 2.6% from 12 measured ones, some of them on free surfaces. That failed our check, as it did no better between like cases than predicting no change. Against 10 measured levels of dangling bonds at Si and SiC under SiO₂, HSE06 was 0.58 eV off on average (28% of the gap). That failed our check, as it did no better between like cases than predicting no change. On Si its +1/0 levels were on average 0.31 eV too low (28%), and its 0/−1 levels 0.13 eV too high (12%). On SiC those of a C adatom over a second-layer C, which may not be the measured centre, were 2.01 eV too high (62%). Against 46 measured levels of main-group defects in bulk crystals, placed in the middle of such stacks' channels, HSE06 gave a value for 43, and was 0.13 eV off on average (7% of the gap). That missed our marks, but beat predicting no change between like cases. Against 24 measured levels of transition metals placed likewise, HSE06 was 0.18 eV off on average (13% of the gap). That passed our check. Against 9 measured levels in insulators, which are less surely assigned, HSE06 gave a value for 7, and was 0.54 eV off on average (8% of the insulator's calculated gap), mostly too low. That missed our marks, but beat predicting no change between like cases. Against 36 measured valence offsets at insulators, HSE06 was 0.73 eV off on average (36% of their size), mostly too low. That missed our marks, but beat predicting no change between like cases. HSE06's isotropic hyperfine couplings were a median of 22% from 9 measured ones. That missed our marks, but beat predicting no change between like cases. A 4×4 k-mesh moved r²SCAN's formation energies of seven defects by up to 0.03 eV (about 1%) in a stack on Si that is 12 Å wide, and a Si vacancy's by 0.18 eV (about 5%) in one of 11 Å. The search for forms had one round unless the method says two, and it can miss a lower one, above all in a glass. After one round, a harder search put some charge over 0.1 eV lower in r²SCAN in 18 of 70 random defects, by 0.55 eV on average (19% of those formation energies) and up to 1.3. After two, a third round did so in 8 of 50 others, by 0.47 eV on average (23% of those formation energies) and up to 1.0. A state with fewer than two unpaired electrons had our DFT code's light search for lower electronic states, and its standard one lowered none of 180 such states. In 139 defects, VASP's r²SCAN levels on the same structures differed by 0.02 eV on average (0.8% of the first layer's HSE06 gap). In 73 cases drawn at random, a wider search from another seed found a passivated form over 0.1 eV lower in r²SCAN for 21, by up to 3.44 eV (74% of its binding energy). In 69 cases, VASP's r²SCAN binding energy on the same structures differed by 0.03 eV on average (0.5%).", "notes": ["The lone interstitial: In HSE06's charge −1 it brings the new bonds Al49–O174, Al50–O137, Al69–O193, Al75–O193, Al78–O192, Al85–O114, Al94–F221 and Al98–F221.", "Bare: In charge +2 the atoms ended in different forms in HSE06 and r²SCAN, so part of their difference is one of structure.", "Bare: No vacancy was annealed. An ionic glass can close up around an ionised one, so charge +2 may reach lower forms, which would raise its levels. In two bulk cells of amorphous IGZO, anneals gained 0.5 to 0.9 eV, though much of that may have been the glass's own ageing.", "Bare: The defect may have further levels in its own layer's wider gap, since a charge whose orbital lies in the bands of monolayer WSe₂ can't be kept on it here.", "Bare: At a level outside the gap of monolayer WSe₂, one of the two charges would in time give its carrier to those bands. It stays at the defect here, since this thin cell's gap is wider or its own atoms hold it.", "With the passivant: No other charge was run, as no form had an orbital at the defect that could take one in that range. This cell can't show a shallow level.", "With the passivant: The defect may have further levels in its own layer's wider gap, since a charge whose orbital lies in the bands of monolayer WSe₂ can't be kept on it here."], "conventions": "Edges, levels and orbitals count from each functional's own valence edge of monolayer WSe₂, where that layer comes nearest to the bare defect, though a lone interstitial inside that layer counts from the edge at its own place. A built-in field makes that edge vary with depth, which moves any energy that changes the charge. A binding energy is what it takes to remove the passivant, and a reaction energy is negative where passivation gives energy off. An energy at an edge or at mid-gap has the Fermi level there in monolayer WSe₂, and each defect in its lowest held charge. Atoms keep their numbers in the clean stack, added ones follow those, and z runs across the layers. Each near atom is at its periodic image nearest the defect, so a bond may cross the cell's edge. An IAO charge is an atom's charge in our DFT code's intrinsic atomic orbitals.", "band_edges_eV": {"HSE06": {"monolayer WSe₂": {"valence": 0.0, "conduction": 1.75}, "amorphous Al₂O₃": {"valence": -2.39, "conduction": 3.05}}, "HISS": {"monolayer WSe₂": {"valence": 0.0, "conduction": 1.82}, "amorphous Al₂O₃": {"valence": -2.98, "conduction": 3.53}}, "TASK": {"monolayer WSe₂": {"valence": 0.0, "conduction": 1.49}, "amorphous Al₂O₃": {"valence": -1.87, "conduction": 4.25}}, "r²SCAN": {"monolayer WSe₂": {"valence": 0.0, "conduction": 1.41}, "amorphous Al₂O₃": {"valence": -1.73, "conduction": 2.57}}}, "binding_energy_eV": {"against 2 free F atoms": {"with both in charge 0": {"HSE06": 11.32, "HISS": 11.37, "r²SCAN": 11.92}, "at the valence edge": {"HSE06": 11.03, "HISS": 10.91, "r²SCAN": 11.92}, "at mid-gap": {"HSE06": 11.32, "HISS": 11.37, "r²SCAN": 11.92}, "at the conduction edge": {"HSE06": 11.32, "HISS": 11.37, "r²SCAN": 11.92}}, "against 2 separate atoms of interstitial F, as found at one place 4.1 Å into the amorphous Al₂O₃": {"at the valence edge, where HSE06 gives that the charge −1": {"HSE06": 5.73, "r²SCAN": 5.58}, "at mid-gap, where HSE06 gives that the charge −1": {"HSE06": 4.27, "r²SCAN": 4.17}, "at the conduction edge, where HSE06 gives that the charge −1": {"HSE06": 2.52, "r²SCAN": 2.76}}}, "reaction_energy_at_mid-gap_eV": {"exchanging atoms with F₂ molecules": {"HSE06": -9.76, "HISS": -10.07, "r²SCAN": -10.19}, "from 2 HF, giving off H₂": {"HSE06": -3.95, "HISS": -3.99, "r²SCAN": -4.56}}, "effect on the gap of monolayer WSe₂": {"bare, it has a deep level in the gap; with the passivant, it is neutral across the gap": ["HSE06", "HISS"], "bare, it is neutral across the gap; with the passivant, it is neutral across the gap": ["r²SCAN"]}, "lowest_held_charges_as_the_Fermi_level_rises_through_that_gap": {"bare": {"HSE06": ["+2", "0"], "HISS": ["+2", "0"], "TASK": ["+2", "+1", "0"], "r²SCAN": ["0"]}, "passivated": {"HSE06": ["0"], "HISS": ["0"], "r²SCAN": ["0"]}}, "charge_transition_levels_eV": {"bare": {"+2/+1, which are never the lowest together in HSE06": {"HSE06": 0.37, "HISS": 0.52, "TASK": 0.13, "r²SCAN": 0.01}, "+2/0": {"HSE06": 0.14, "HISS": 0.23, "TASK": 0.26, "r²SCAN": -0.05}, "+1/0, which are never the lowest together in HSE06": {"HSE06": -0.08, "HISS": -0.06, "TASK": 0.39, "r²SCAN": -0.11}}, "passivated": "No deep level was found."}, "agreement_of_the_functionals": {"spread_of_the_binding_energy_at_mid-gap": "0.60 eV, or 5% of HSE06's binding energy", "all_give_the_reaction_with_the_elements_one_sign": true, "all_give_one_effect_on_the_gap": false}, "bare_at_mid-gap_in_HSE06": [{"charge": "0", "net_spin_moment_mu_B": 0, "atoms": [{"atom": "Al106", "bonds_angstrom": {"O184": 1.819, "O116": 1.875, "O191": 2.026, "Al98": 2.618}, "bond_angles_degrees": [77.0, 84.0, 103.6, 113.5, 114.3, 141.7], "iao_charge": 0.85, "iao_charge_in_the_clean_stack": 1.32}, {"atom": "Al98", "bonds_angstrom": {"O193": 1.762, "O176": 1.788, "O128": 1.839, "Al106": 2.618}, "bond_angles_degrees": [90.0, 103.1, 103.5, 103.8, 110.5, 138.7], "iao_charge": 0.97, "iao_charge_in_the_clean_stack": 1.36}, {"atom": "Al92", "bonds_angstrom": {"O114": 1.698, "O208": 1.778, "O116": 1.802, "O115": 1.85}, "bond_angles_degrees": [94.0, 97.4, 109.5, 112.5, 112.7, 131.0], "iao_charge": 1.33, "iao_charge_in_the_clean_stack": 1.32}], "distances_across_the_defect_angstrom": {"Al106–Al98": 2.62, "Al106–Al92": 3.05, "Al98–Al92": 3.29}, "new_bonds_angstrom": {"Al98–Al106": 2.62}, "largest_move_of_a_host_atom_angstrom": {"within 5 Å": 0.42, "beyond": 0.34}, "localised_orbitals": [{"eV": -1.04, "spin": "both", "filling": 1.0, "share_on_the_near_atoms": 0.54, "largest_shares": {"Al106": 0.18, "Al98": 0.15, "O156": 0.05, "W23": 0.03}}], "included_correction_for_periodic_images_eV": 0.0}], "passivated_in_HSE06": [{"charge": "0", "net_spin_moment_mu_B": 0, "atoms": [{"atom": "F221", "bonds_angstrom": {"Al106": 1.764, "Al98": 1.845}, "bond_angles_degrees": [106.1], "iao_charge": -0.49}, {"atom": "F222", "bonds_angstrom": {"Al106": 1.794, "Al98": 1.9}, "bond_angles_degrees": [102.7], "iao_charge": -0.51}, {"atom": "Al106", "bonds_angstrom": {"O184": 1.763, "F221": 1.764, "F222": 1.794, "O116": 1.82, "Se30": 2.758}, "iao_charge": 1.32, "iao_charge_in_the_clean_stack": 1.32}, {"atom": "Al98", "bonds_angstrom": {"O193": 1.754, "O176": 1.77, "O128": 1.814, "F221": 1.845, "F222": 1.9}, "iao_charge": 1.38, "iao_charge_in_the_clean_stack": 1.36}, {"atom": "Al92", "bonds_angstrom": {"O114": 1.7, "O208": 1.774, "O116": 1.82, "O115": 1.834}, "bond_angles_degrees": [93.1, 99.4, 109.6, 114.3, 115.6, 125.4], "iao_charge": 1.34, "iao_charge_in_the_clean_stack": 1.32}, {"atom": "O191", "bonds_angstrom": {"Al78": 1.762, "Al110": 1.833, "Al109": 1.863}, "bond_angles_degrees": [91.2, 112.8, 156.0], "iao_charge": -0.91, "iao_charge_in_the_clean_stack": -0.87}], "distances_across_the_defect_angstrom": {"Al106–Al98": 2.89, "Al106–Al92": 3.17, "Al98–Al92": 3.39}, "new_bonds_angstrom": {"Se30–Al106": 2.76, "Al98–F221": 1.85, "Al98–F222": 1.9, "Al106–F221": 1.76, "Al106–F222": 1.79}, "broken_bonds_angstrom": {"Al106–O191": 2.82}, "largest_move_of_a_host_atom_angstrom": {"within 5 Å": 0.58, "beyond": 0.47}, "included_correction_for_periodic_images_eV": -0.01, "near_atoms_angstrom": {"F222": [-0.33, 0.4, -0.97], "F221": [0.58, -0.11, 1.0], "Al106": [1.06, -0.66, -0.6], "Al98": [-0.93, 0.92, 0.76], "O116": [0.22, -2.27, -0.41], "O176": [-0.03, 2.37, 1.24], "O193": [-1.58, 0.25, 2.24], "Al92": [-1.5, -2.36, 0.18], "O114": [-2.68, -1.15, 0.0], "O184": [2.82, -0.77, -0.5], "O128": [-2.26, 1.95, 0.06], "O156": [2.36, 1.95, 0.02], "O208": [-1.01, -2.46, 1.89], "O191": [2.19, -1.97, 1.63], "Al94": [-0.76, -1.15, 3.15], "Al78": [1.21, -3.2, 0.82], "Se30": [1.19, -0.5, -3.35], "O174": [0.89, -0.56, 3.51], "Al110": [2.59, -0.74, 2.93], "Se18": [-2.14, -0.48, -3.36], "Se33": [-0.48, 2.4, -3.33], "Al109": [3.57, -2.22, 0.41], "O115": [-2.46, -3.81, -0.41]}}], "higher_forms_with_the_passivant": {"charge 0": {"r²SCAN": [{"eV_higher": 0.86, "net_spin_moment_mu_B": 0, "new_bonds_angstrom": {"Al69–F222": 1.93, "Al78–O208": 2.17, "Al85–F222": 1.89, "Al92–F222": 1.97, "Al98–O114": 1.98, "Al98–F221": 1.8, "Al106–F221": 1.71}, "broken_bonds_angstrom": {"Al104–O138": 2.47}}]}}, "run_times": ["r²SCAN relaxation in our DFT code (220 atoms): 133 s on 16 vCPUs (AMD EPYC).", "search of the defect's forms with the learned potential PET-MAD, 6 runs (219 to 221 atoms): 171 to 434 s each on 16 vCPUs (AMD EPYC, Intel Xeon).", "r²SCAN single point with a search for lower states in our DFT code (220 atoms): 331 s on 16 vCPUs (AMD EPYC).", "r²SCAN rough single points on the proposed forms in our DFT code, 15 runs (219 to 221 atoms): 36 to 150 s each on 16 vCPUs (AMD EPYC 9755, Intel Xeon 6975P-C).", "r²SCAN relaxation in our DFT code, 44 runs (219 to 221 atoms): 14 to 32 s each on one H100.", "relaxations with a learned potential, and not DFT, 10 runs (219 to 221 atoms): 10 to 20 s each on one shared H100.", "r²SCAN single point with a search for lower states in our DFT code, 5 runs (219 to 221 atoms): 15 to 21 s each on one H100.", "HSE06 relaxation in our DFT code (220 atoms): 34 s on one H200.", "HSE06 single point with a search for lower states in our DFT code (220 atoms): 45 s on one H200.", "HSE06 relaxation in our DFT code, 8 runs (219 to 221 atoms): 19 to 45 s each on one H100.", "HSE06 single point with a search for lower states in our DFT code, 5 runs (219 to 221 atoms): 40 to 49 s each on one H100.", "HISS single point with a search for lower states in our DFT code, 5 runs (219 to 221 atoms): 61 to 72 s each on one H100.", "TASK single point with a search for lower states in our DFT code, 3 runs (219 atoms): 15 to 20 s each on one H100.", "TASK single point with a search for lower states in our DFT code (220 atoms): 304 s on 16 vCPUs (AMD EPYC)."]}